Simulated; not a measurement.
{"formula": "C8H12Li2N2O13", "space_group": "P2_1/m", "property": "surface energy and band edges", "of": {"face": "(1 0 -1)", "termination": "LiO2, with H6O2 at 0.16 Å beneath it as cut"}, "method": {"name": "r²SCAN+rVV10 on a slab, with HSE06 for the band edges that are marked so", "program": "dft", "known_error": "In our tests on ten faces, ionisation energies were on average 0.4 eV off in HSE06 and 0.8 in r²SCAN, and up to 1.1 and 1.7 too low (MgO), and seven faces' affinities 0.3 and 0.4 eV off on average, and up to 0.9 and 1.2; the surface energy is untested."}, "notes": ["Layers, chains or molecules can stay where they began, with forces under the limit, so the outer atoms' moves are unsure.", "The cut breaks 1.7 Li–O (2.03 Å) bonds per nm², besides 1.7 Li–O (2.57 Å) contacts, for the two new faces together.", "The slab is bare and stoichiometric. A learned potential (PET-OMat) chose its cut, and r²SCAN+rVV10 relaxed it from the crystal's own positions, with its middle held. A reconstruction may have been missed.", "The remaining notes are on the crystal's structure and ground state.", "The gap in r²SCAN+rVV10 is typically 20 to 30% too narrow, by our tests."], "values": {"surface_energy_J_per_m2": 0.17, "ionisation_energy_eV": 7.27, "electron_affinity_eV": 4.42, "ionisation_energy_hse06_eV": 8.15, "electron_affinity_hse06_eV": 4.07, "gap_at_face_eV": 2.86, "tensile_surface_stress_averaged_over_directions_N_per_m": 0.2, "outer_atoms_move_out_from_slab_middle_A": {"O": -0.24, "Li": -0.25}}, "structure": {"cell": {"a": 6.543, "b": 11.661, "c": 8.536, "beta": 99.93}, "sites": [["Li", "2e", 0.1259, 0.25, 0.4483], ["Li", "2e", 0.6645, 0.25, 0.4406], ["C", "4f", 0.1733, 0.0469, 0.9102], ["C", "4f", 0.256, 0.1505, 0.0103], ["C", "4f", 0.3882, 0.1506, 0.1597], ["C", "4f", 0.4879, 0.0519, 0.2627], ["O", "2e", 0.4357, 0.25, 0.5849], ["O", "2e", 0.9117, 0.25, 0.2374], ["O", "2e", 0.9213, 0.25, 0.6016], ["O", "4f", 0.0666, 0.0641, 0.7788], ["O", "4f", 0.1594, 0.0857, 0.4214], ["O", "4f", 0.2192, 0.5537, 0.9656], ["O", "4f", 0.3823, 0.5757, 0.6204], ["O", "4f", 0.4383, 0.5526, 0.2212], ["N", "2e", 0.196, 0.25, 0.9416], ["N", "2e", 0.4489, 0.25, 0.2265], ["H", "4f", 0.0324, 0.6844, 0.3298], ["H", "4f", 0.0605, 0.0372, 0.3525], ["H", "4f", 0.1297, 0.6835, 0.8292], ["H", "4f", 0.2372, 0.0334, 0.4986], ["H", "4f", 0.3305, 0.5552, 0.1061], ["H", "4f", 0.4685, 0.1835, 0.6533]], "relaxed_in": "r²SCAN+rVV10", "starting_structure": "a measured one from the Crystallography Open Database", "slab": {"atoms": 222, "thickness_A": 16.8, "surface_cell": {"a": 9.82, "b": 11.66, "gamma": 90.0}}}, "ground_state": {"method": "r²SCAN+rVV10", "program": "dft", "energy_above_hull_meV_per_atom": 116, "magnetic_order": "none"}, "notes_on_the_results": {"notes": ["Another cut of this face gives 0.18 J/m².", "The remaining notes are on the crystal's structure and ground state.", "Its volume ends 7% smaller than in the measured structure from which it began. The calculation leaves out thermal and zero-point expansion."]}, "run_times": {"this_property": ["The learned potential PET-OMat, first guess at the structure, which DFT may not use (74 atoms): 54 s on 4 vCPUs (AMD EPYC).", "The learned potential PET-OMat, screening and relaxations of candidate slabs, 5 runs: from 9 s (at most 128 atoms) to 17 min (at most 200 atoms, 5 faces) on 16 vCPUs, summing to 38 min.", "r²SCAN+rVV10 relaxation in a fixed cell, 10 runs (cell with vacuum): from 28 s (74 atoms, 6 k-points, 16 steps) to 1.7 min (148 atoms, 4 k-points, 16 steps) on 16 vCPUs, summing to 11 min.", "r²SCAN+rVV10 single point, 18 runs: from 7 s (74 atoms, 4 k-points, cell with vacuum) to 73 s (148 atoms, 4 k-points, cell with vacuum) on 16 vCPUs, summing to 7.5 min.", "r²SCAN+rVV10 single point with band energies, 7 runs: from 5 s (74 atoms, 12 k-points, bands at 1 k-point) to 1.7 min (222 atoms, 6 k-points, bands at 12 k-points, cell with vacuum) on 16 vCPUs, summing to 6.0 min.", "HSE06 single point with band energies (74 atoms, 20 k-points, bands at 3 k-points): 69 s on 32 vCPUs (Intel Xeon).", "HSE06 single point, 5 runs (4 k-points, cell with vacuum): from 22 s (74 atoms) to 4.0 min (148 atoms) on 16 vCPUs, summing to 8.0 min.", "Together these used 19 vCPU-hours.", "These runs were for 5 cuts of its faces together."]}}